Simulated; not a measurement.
{"formula": "Ni3SnSb5", "space_group": "P2/m", "property": "electric field gradients and quadrupole couplings", "method": {"name": "r²SCAN", "program": "our DFT code", "known_error": "In our tests on 74 crystals, 83 quadrupole couplings of various elements lay typically 10% from the measured ones, and within 25% four times in five, though small ones can be far off."}, "notes": ["The gradients are for atoms at rest. Vzz is the tensor's principal value of largest size. A coupling is the size of eQVzz/h, for the isotope's tabulated quadrupole moment Q (Stone, IAEA, INDC(NDS)-0833, 2021). A site's number counts its element's sites in the structure's order.", "Spin–orbit coupling is left out, which can move the gradients at and beside Sn and Sb. In our tests it moved some heavy elements' by next to nothing, and Bi's in Bi₂Se₃ by over half.", "The gradient at Ni1, Ni2, Ni3 and Ni4 is less sure than the known error says. In our repeats of gradients over 0.3 × 10²¹ V/m² that passed our other checks, our DFT code's and VASP's sizes differed by over a quarter at 17 of 48 sites of Ni and 12 of 44 of Ir, against 4% of all others.", "The remaining notes are on the crystal's structure and ground state.", "r²SCAN puts grey tin, the reference for Sn, about 0.1 eV per atom too far below white tin, the metal (against the real difference in Mehl et al., arXiv:2010.07168). So a metal's formation energy can be about 0.1 eV too high for each Sn atom, as our fit to measured intermetallics also finds, with a wide scatter. That changes its energy above the hull only where elemental Sn is a competing phase."], "caution": "Some of these results are doubtful; see the notes after them.", "structure": {"cell": {"a": 6.36, "b": 3.83, "c": 15.54, "beta": 90.45}, "sites": [["Ni", "1a", 0, 0, 0], ["Ni", "1h", 0.5, 0.5, 0.5], ["Ni", "2m", 0.0056, 0, 0.6644], ["Ni", "2n", 0.4965, 0.5, 0.8362], ["Sn", "2m", 0.353, 0, 0.2603], ["Sb", "2m", 0.3574, 0, 0.928], ["Sb", "2m", 0.3615, 0, 0.5931], ["Sb", "2n", 0.14, 0.5, 0.0963], ["Sb", "2n", 0.1404, 0.5, 0.4267], ["Sb", "2n", 0.1441, 0.5, 0.7587]], "relaxed_in": "r²SCAN", "starting_structure": "a calculated one from the Alexandria database"}, "values": {"sites": {"Ni1": {"Vzz_1e21_V_per_m2": 0.53, "asymmetry": 0.94, "isotope": "61Ni", "quadrupole_coupling_size_MHz": 2.06, "highest_NQR_line_MHz": 1.17}, "Ni2": {"Vzz_1e21_V_per_m2": 0.61, "asymmetry": 0.95, "isotope": "61Ni", "quadrupole_coupling_size_MHz": 2.37, "highest_NQR_line_MHz": 1.35}, "Ni3": {"Vzz_1e21_V_per_m2": -1.12, "asymmetry": 0.15, "isotope": "61Ni", "quadrupole_coupling_size_MHz": 4.39, "highest_NQR_line_MHz": 2.2}, "Ni4": {"Vzz_1e21_V_per_m2": -0.98, "asymmetry": 0.84, "isotope": "61Ni", "quadrupole_coupling_size_MHz": 3.85, "highest_NQR_line_MHz": 2.14}, "Sn": {"Vzz_1e21_V_per_m2": -9.82, "asymmetry": 0.61}, "Sb1": {"Vzz_1e21_V_per_m2": 11.2, "asymmetry": 0.38, "Vzz_axis": "at 84° to its shortest bond (to Ni)", "isotope": "121Sb", "quadrupole_coupling_size_MHz": 147, "highest_NQR_line_MHz": 42.9}, "Sb2": {"Vzz_1e21_V_per_m2": 7.45, "asymmetry": 1.0, "isotope": "121Sb", "quadrupole_coupling_size_MHz": 97.9, "highest_NQR_line_MHz": 25.9}, "Sb3": {"Vzz_1e21_V_per_m2": 11.0, "asymmetry": 0.59, "Vzz_axis": "at 89° to its shortest bond (to Ni)", "isotope": "121Sb", "quadrupole_coupling_size_MHz": 145, "highest_NQR_line_MHz": 41.0}, "Sb4": {"Vzz_1e21_V_per_m2": 11.6, "asymmetry": 0.17, "Vzz_axis": "at 72° to its shortest bond (to Ni)", "isotope": "121Sb", "quadrupole_coupling_size_MHz": 153, "highest_NQR_line_MHz": 45.6}, "Sb5": {"Vzz_1e21_V_per_m2": 12.9, "asymmetry": 0.1, "Vzz_axis": "at 87° to its shortest bond (to Ni)", "isotope": "121Sb", "quadrupole_coupling_size_MHz": 169, "highest_NQR_line_MHz": 50.7}}}, "ground_state": {"method": "r²SCAN", "program": "our DFT code", "energy_above_hull_meV_per_atom": 5, "magnetic_order": "none"}, "notes_on_the_results": {"notes": ["By Löwdin's projections, Sb1's p orbital along the axis of Vzz holds 1.02 electrons, and the two across it 1.17 each on average; Sb4's p orbital along the axis of Vzz holds 1.01 electrons, and the two across it 1.16 each on average; Sb5's p orbital along the axis of Vzz holds 1.01 electrons, and the two across it 1.17 each on average. These counts move charge from anions to cations, so they compare only between sites with like neighbours, and to about 0.03 electron. In our tests an imbalance of under 0.2 electron followed the gradient poorly.", "At Ni1, Ni2, Ni3, Ni4 and Sn, a coarser mesh of k-points may change the gradient by up to a quarter, or by 0.04 × 10²¹ V/m² where it is small.", "Where the asymmetry is near 1, Vzz's sign and axis say little."]}, "run_times": {"this_property": ["Our DFT code, r²SCAN single point with electric field gradients, 2 runs (18 atoms): 56 s (224 k-points) and 78 s (480 k-points) on 16 vCPUs (Intel Xeon).", "Our DFT code, r²SCAN single point (18 atoms, 224 k-points): 85 s on 16 vCPUs (Intel Xeon).", "Together these used 58 vCPU-minutes."]}}